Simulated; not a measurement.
{"formula": "CoPd", "space_group": "Cmmm", "property": "magnetic ground state among collinear orders", "method": {"name": "r²SCAN", "program": "dft", "known_error": "On metals of V to Ni other than oxides and halides in our tests, it told rightly whether a magnet has a net moment or is an antiferromagnet in 82 of 96, made strong magnets' net moments 14% too large on average, and gave moments to 13 of 22 that have no magnetic order. Its competing phases and elements may have used one too. Put on one zero, their energies agreed within 0.13 meV per atom in nine of ten, but about one magnetic run in fifty ended in another state."}, "notes": ["The moments are spins alone, and a site's is that within a sphere whose radius is about 0.4 of its atom's shortest bond.", "Moments that are too large can reverse the polarisation's sign, as they do in iron.", "r²SCAN puts the magnetic metals Cr, Fe and Co too low in energy beside many of their compounds, so one that has been made can seem unstable, most of all where that element is among its competing phases.", "In our tests r²SCAN made most magnetic metals' net moments too large, a few by over half. A weak moment can be several times too large, and even a large one may not be real."], "caution": "Some of these results are doubtful; see the notes after them.", "values": {"magnetic_order": "ferromagnetic", "kind_of_order_is_decided_in_this_method": true, "net_moment_μB_per_formula_unit": 2.42, "magnetisation_T": 1.07, "site_moments_μB": {"Co": 2.18, "Pd": 0.34}, "spin_polarisation_at_fermi_level_percent": -74, "list_of_orders": [{"order": "parallel spins", "energy_meV_per_magnetic_atom": 0}, {"order": "spins opposed in none of the Co–Co pairs at 2.27 Å, none at 2.69 Å, none at 3.44 Å and all at 3.49 Å", "energy_meV_per_magnetic_atom": 54}, {"order": "spins opposed in none of the Co–Co pairs at 2.27 Å, half at 2.69 Å, none at 3.44 Å and none at 3.49 Å", "energy_meV_per_magnetic_atom": 55}, {"order": "spins opposed in none of the Co–Co pairs at 2.27 Å, none at 2.69 Å, all at 3.44 Å and half at 3.49 Å", "energy_meV_per_magnetic_atom": 66}, {"order": "spins opposed in all of the Co–Co pairs at 2.27 Å, none at 2.69 Å, none at 3.44 Å and half at 3.49 Å", "energy_meV_per_magnetic_atom": 232}]}, "measured": ["Measured on CoPd (alloy, Fm-3m): ordered moment 2 μB (for Co, neutron diffuse scattering).", "Measured on CoPd (phase not stated): ordered moment 0.35 μB (for Pd, neutron diffraction).", "Measured on CoPd (alloy, Fm-3m): ordered moment 0.35 μB (for Pd, neutron diffuse scattering).", "Measured on CoPd (phase not stated): saturation moment per atom 1.16 μB.", "Measured on PdCo (Fm-3m): saturation moment per atom 1.16 μB (extrapolated to 0 K and infinite field, magnetic induction).", "Measured on CoPd (alloy, Fm-3m): saturation moment per atom 1.165 μB (magnetic induction)."], "structure": {"cell": {"a": 5.716, "b": 6.863, "c": 2.693}, "sites": [["Co", "4g", 0.1984, 0, 0], ["Pd", "4j", 0, 0.2922, 0.5]], "relaxed_in": "r²SCAN", "starting_structure": "a calculated one from the Alexandria database"}, "ground_state": {"method": "r²SCAN", "program": "dft", "energy_above_hull_meV_per_atom": 75}, "notes_on_the_results": {"notes": ["By their coarse meshes of k-points, the list's energies can be several meV off.", "The polarisation is averaged over about 0.1 eV, and is negative since it favours the minority spin.", "This is the lowest state found from 15 collinear starts. The list's distances and energies, per Co, are from rougher runs with fewer k-points, on the structure relaxed from parallel spins. With the two compared states relaxed and with the full k-points, the best other state lies 48 meV per Co higher. The list leaves out further states, from +75 up."]}}